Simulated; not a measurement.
{"formula": "Ho4IrIn", "space_group": "F-43m", "property": "electric field gradients and quadrupole couplings", "method": {"name": "r²SCAN", "program": "our DFT code", "known_error": "These runs use's own PAW data, which differ from the ground state's."}, "notes": ["The gradients are for atoms at rest. Vzz is the tensor's principal value of largest size. A coupling is the size of eQVzz/h, for the isotope's tabulated quadrupole moment Q (Stone, IAEA, INDC(NDS)-0833, 2021). A site's number counts its element's sites in the structure's order.", "Spin–orbit coupling is left out, which can move the gradients at and beside Ir and In. In our tests it moved some heavy elements' by next to nothing, and Bi's in Bi₂Se₃ by over half.", "In our tests on five metals of lanthanides with 4f in the core, each relaxed in both codes, our DFT code's and VASP's gradients at atoms other than the lanthanide and Pt differed by up to a quarter, and small ones and their asymmetries by more.", "Any hyperfine field from the 4f moments of Ho is left out.", "The remaining notes are on the crystal's structure and ground state.", "Ho is calculated as trivalent, with its 4f electrons held in the core, so their moment and levels are left out. Its PAW file is pslibrary's, regenerated with an added f projector that was set by agreement with VASP.", "The ground state's values with spin–orbit coupling are our DFT code's without it, plus the changes that VASP finds in r²SCAN, since our DFT code can't add it with our PAW files that hold 4f electrons in the core."], "caution": "Some of these results are doubtful; see the notes after them.", "structure": {"cell": {"a": 13.529}, "sites": [["Ho", "16e", 0.0987, 0.0987, 0.0987], ["Ho", "24f", 0.3096, 0, 0], ["Ho", "24g", 0.5588, 0.25, 0.25], ["Ir", "16e", 0.891, 0.891, 0.891], ["In", "16e", 0.333, 0.333, 0.333]], "relaxed_in": "r²SCAN", "starting_structure": "a calculated one from the Materials Project"}, "values": {"sites": {"Ho1": {"Vzz_1e21_V_per_m2": null}, "Ho2": {"Vzz_1e21_V_per_m2": null}, "Ho3": {"Vzz_1e21_V_per_m2": null}, "Ir": {"Vzz_1e21_V_per_m2": 28.7, "asymmetry": 0.0, "Vzz_axis": "along ⟨111⟩", "isotope": "191Ir", "quadrupole_coupling_size_MHz": 566, "highest_NQR_line_MHz": 283}, "In": {"Vzz_1e21_V_per_m2": 11.2, "asymmetry": 0.0, "isotope": "115In", "quadrupole_coupling_size_MHz": 208, "highest_NQR_line_MHz": 34.7}}}, "ground_state": {"method": "r²SCAN", "program": "our DFT code", "energy_above_hull_meV_per_atom": null, "magnetic_order_without_4f_moments": "none"}, "notes_on_the_results": {"notes": ["In 10²¹ V/m², Vzz comes out as −0.28 (asymmetry 0.00) at Ho1, +4.03 (asymmetry 0.60) at Ho2 and −14.7 (asymmetry 0.18) at Ho3. That isn't given as a value, since the 4f electrons are frozen as a round shell, which leaves out their own gradient.", "Among the atoms of Ir, Vzz lies along 4 different directions.", "By Löwdin's projections in our DFT code, Ir's d orbitals hold 8.13 electrons, and dxy + dx²−y² − (dxz + dyz)/2 − dz² is −0.05, with z along the axis of Vzz. These counts move charge from anions to cations, so they compare only between sites with like neighbours, and to about 0.03 electron. A positive imbalance makes Vzz more positive, but uneven p orbitals, which aren't counted, often outweigh it.", "The gradient at Ir is less sure than the known error says.", "At In, a coarser mesh of k-points may change the gradient by up to a quarter, or by 0.04 × 10²¹ V/m² where it is small.", "The remaining notes are on the crystal's structure and ground state.", "We don't give the energy above the hull, which is in doubt."]}, "run_times": {"this_property": ["Our DFT code, r²SCAN single point with electric field gradients (24 atoms, 7×7×7 k-mesh): 2.3 min on 4 vCPUs (Intel Xeon).", "Our DFT code, r²SCAN single point with electric field gradients on a coarser k-mesh as a check (24 atoms, 6×6×6 k-mesh): 57 s on 4 vCPUs (Intel Xeon).", "Our DFT code, r²SCAN single point (24 atoms, 6×6×6 k-mesh): 33 s on 16 vCPUs (AMD EPYC).", "Together these used 22 vCPU-minutes."]}}